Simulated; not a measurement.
{"formula": "LiGaTe2", "space_group": "I-42d", "property": "the gap and the moments in a hybrid functional", "method": {"name": "a hybrid functional, starting from the crystal as relaxed in r²SCAN+rVV10", "program": "dft", "settings": {"hybrid": "PBE0"}, "run_in": "PBE0", "as_run": ["The DFT code calculated the crystal as relaxed in r²SCAN+rVV10, with no atom moved, in PBE0, which has 25% exact exchange at every range, with the rest of exchange and correlation from PBE."], "in_general": "Bands and any moments are made self-consistent in the hybrid from the ground state's magnetic order, with atoms held and without spin–orbit coupling. The less a crystal screens, the more exact exchange it needs. In our tests against 125 nonmagnetic solids' measured gaps, HSE06 was mostly nearer where PBE0 gave under 5 eV, which averaged 0.5 too wide. PBE0 was nearer above. Beyond 6.5 eV both fell short. The DFT code gives the levels and the moments, and our own scripts find the band edges among them.", "caveats": ["Spin–orbit coupling, which is left out, may narrow this gap. In our tests on 257 tellurides, pooled over methods from PBE and r²SCAN to hybrids and G₀W₀, it took 0.2 eV off the gap in the median, and up to 0.6."]}, "notes": ["The DFT code calculated the crystal as relaxed in r²SCAN+rVV10, with no atom moved, in PBE0, which has 25% exact exchange at every range, with the rest of exchange and correlation from PBE."], "values": {"band_gap_by_PBE0_in_eV": 3.15}, "structure": {"cell": {"a": 6.335, "c": 11.754}, "sites": [["Li", "4a", 0, 0, 0], ["Ga", "4b", 0, 0, 0.5], ["Te", "8d", 0.2654, 0.25, 0.125]], "relaxed_in": "r²SCAN+rVV10", "starting_structure": "a calculated one from the Materials Project"}, "notes_on_the_results": {"notes": ["Band gap (PBE0): 3.15 eV, indirect, from Γ to the zone-boundary point k = (0, 0, 1). The least direct gap is 3.27 eV, at Γ. Spin–orbit coupling, which is left out, may narrow this gap. In our tests on 257 tellurides, pooled over methods from PBE and r²SCAN to hybrids and G₀W₀, it took 0.2 eV off the gap in the median, and up to 0.6. r²SCAN+rVV10's own gap is 2.02 eV, and its least direct gap is 2.23 eV. Here k is in the reciprocal axes of the conventional cell."]}, "run_times": {"this_calculation": ["PBE0 single point with band energies (8 atoms, 75 k-points, bands at 4 k-points): 49 s on 16 vCPUs (AMD EPYC)."]}}